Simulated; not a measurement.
{"formula": "LiAgCo2F8", "space_group": "Cmmm", "property": "orbital make-up of the electronic states", "method": {"name": "r²SCAN+U (U = 2.3 eV on Co), with Löwdin's projections of the states", "program": "our DFT code", "known_error": "In our tests on eleven compounds of Cr to Ni, VASP's U, which acts on other orbitals than our DFT code's, gave the d states 1 to 9 points more of the valence edge, in one made the lowest empty state another band's, and moved the d states' centre up by up to 0.4 eV and the anion's p down by up to 0.6 in the five where those were compared, while another choice of orbitals often changes a share by 10 to 60% of itself."}, "notes": ["Our DFT code projects the states on free atoms' orbitals, made orthogonal by Löwdin's method, and our own script averages over energy, so counts and shares are approximate.", "A shell's centre is the mean energy of the middle 80% of its filled states, over all its element's atoms, and its marks are the means around their 10% and 90% points. Its count includes its share of the bonds, so a formally empty shell has one too.", "What a shell has below the lowest energy that is counted, as in the 2s bands of N, O and F, is left out, so its count can be short.", "Energies are from the valence-band top, and states are counted down to −12 eV. A shell may have gaps between its marks, so its centre is a mean and needn't be a level. Weight in a distant band can pull a mark far out, and the centre too.", "The U lowers the filled states of the shell that it acts on and raises the empty ones, so these figures depend on its size.", "The shares of the highest filled and the lowest empty state are means over any states that are degenerate with them. Those within 0.3 eV can differ, since a flatter band nearby can outweigh that state.", "The rest of the states lies in shells that aren't named, such as most elements' outer s, or in no orbital, as between the atoms. Most metals' empty p shells aren't projected on, so their neighbours' counts and shares take in part of that weight.", "The remaining notes are on the crystal's structure and ground state.", "In our tests on five chlorides and bromides, the gap in r²SCAN with a U was up to 1.5 eV too narrow. We have tested no fluoride, whose gap may be several eV too narrow.", "r²SCAN+U can choose the wrong magnetic order, or give one to a crystal that really has none."], "caution": "The crystal's structure or ground state is in some doubt; see the notes after the results.", "structure": {"cell": {"a": 6.576, "b": 7.091, "c": 6.249}, "sites": [["Li", "2a", 0, 0, 0], ["Ag", "2d", 0, 0, 0.5], ["Co", "4l", 0, 0.5, 0.2422], ["F", "4i", 0, 0.3161, 0], ["F", "4j", 0, 0.3303, 0.5], ["F", "8o", 0.2184, 0, 0.225]], "relaxed_in": "r²SCAN+U (U = 2.3 eV on Co)", "starting_structure": "a calculated one from the Alexandria database"}, "values": {"filled_shells": {"Ag 4d": {"electrons_per_atom": 9.6, "centre_eV": -1.69, "lower_mark_eV": -4.4, "upper_mark_eV": -0.5}, "Co 3d": {"electrons_per_atom": 6.7, "centre_eV": -5.4, "lower_mark_eV": -7.8, "upper_mark_eV": -2.1}, "F 2p": {"electrons_per_atom": 5.7, "centre_eV": -4.23, "lower_mark_eV": -6.3, "upper_mark_eV": -2.5}}, "shares_within_0.3_eV_of_the_valence_band_top_percent": {"Ag 4d": 60, "F 2p": 21, "Co 3d": 17, "the rest": 2}, "shares_within_0.3_eV_of_the_conduction_band_bottom_percent": {"Co 3d": 74, "F 2p": 16, "Ag 4d": 9, "the rest": 1}, "shares_of_the_highest_filled_state_percent": {"Ag 4d": 69, "F 2p": 26, "Co 3d": 4, "the rest": 2}, "shares_of_the_lowest_empty_state_percent": {"Co 3d": 89, "F 2p": 11}}, "ground_state": {"method": "r²SCAN+U", "program": "our DFT code", "energy_above_hull_meV_per_atom": 33, "magnetic_order": "antiferromagnetic"}, "notes_on_the_results": {"notes": ["The remaining notes are on the crystal's structure and ground state.", "The electrons with a U may settle in several states, and this is the lowest that a search found in this cell."]}, "run_times": {"this_property": ["Our DFT code, r²SCAN+U single point with density of states (24 atoms, 100 k-points, 648-point k-mesh for the density of states, spin-polarised): 78 s on 16 vCPUs (Intel Xeon)."]}}